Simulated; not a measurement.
{"material": "amorphous Hf₆₆Zr₂₆La₈ oxide", "family": "amorphous high-κ oxides", "design": {"base": "Hf", "second": "La", "second_percent": 8, "third": "Zr", "third_percent": 26, "fourth": null, "fourth_percent": 0, "nitrogen": 0}, "nominal_atomic_percent": {"Hf": 22.3, "La": 2.7, "O": 66.22, "Zr": 8.78}, "method": "One cell of this glass, which learned potentials quenched from the melt and DFT then relaxed. One cell's values scatter about the glass's. Springs kept the hot anions from pairing. So fast a quench leaves more disorder than a real glass has, and the composition may really crystallise or unmix. VASP then calculated the cells in r²SCAN+rVV10 at one k-point, without spin. A cell counts as relaxed if no force is over 0.15 eV/Å. A learned potential proposes how the ions follow a strain or a field, and directions in which it slides are pinned. That can leave one cell's modulus a fifth too high. The moduli are Voigt's averages, an upper bound. Neighbours are counted within 1.32 times the cation's usual distance to its three nearest anions, and their means are over the cations. The mean bond length averages each kind of bond's median. The formation energy is from the elements' crystals and molecules, whose runs had their own cutoff and k-meshes, with no correction. The electrons' responses are plain r²SCAN's. The spectrum is of independent electrons on a finer mesh, with the empty bands raised by HSE06's shift. Tauc's line is fitted where α is 30,000 to 200,000 per cm, and no gap is given where it ends well below the cells' lowest transitions. The index is at 633 nm, from ε∞ in a finite field, with that spectrum's dispersion.", "check_against_measurements": {"summary": "Against measurements on dense films and bulk glasses of oxides and oxynitrides, this method's mean error, and its root-mean-square error in a change, were: density 1% low and 5% (45 cases); Young's modulus 18% low and 21% (29 cases); index 1% high and 3% (34 cases); dielectric constant κ 3% low and 37% (76 cases); Tauc gap 13% low and 23% (31 cases, and 1 with no value). Over amorphous materials of all sorts, they were 1% high and 2% for 50 bond lengths, and 1% high and 13% for 53 coordination numbers. No formation energy or thermal conductivity was compared.", "properties": {"density": {"bar": "met", "least_change_taken_as_resolved": "12%"}, "Young's modulus": {"bar": "missed, with an error in a change of 21% (23% among films), against a bar of 11% and 64% for predicting no change", "least_change_taken_as_resolved": "26%"}, "refractive index": {"bar": "missed, with an error in a change of 4.1% among films, against a bar of 3.5% and 19% for predicting no change", "least_change_taken_as_resolved": "7%"}, "dielectric constant κ": {"bar": "missed, with an error in a change of 37% (45% among films), against a bar of 15% and 90% for predicting no change", "least_change_taken_as_resolved": "57%"}, "Tauc gap": {"bar": "missed, with an error in a change of 23%, against a bar of 9% and 39% for predicting no change", "least_change_taken_as_resolved": "26%"}, "mean bond length": {"bar": "missed, with an error in a change of 2.7% among films, against a bar of 2% and 22% for predicting no change", "least_change_taken_as_resolved": "4%"}, "mean coordination number": {"bar": "missed, with an error in a change of 13% (15% among films), against a bar of 10% and 69% for predicting no change", "least_change_taken_as_resolved": "17%"}}}, "atoms_in_the_cell": {"Hf": 22, "La": 2, "O": 65, "Zr": 9}, "density_g_per_cm3": 7.946, "youngs_modulus_gpa": 161.683, "mean_coordination": 6.455, "mean_bond_length_angstrom": 2.139, "formation_energy_ev_per_atom": -3.725, "static_dielectric_constant": 18.324, "refractive_index": 2.087, "tauc_gap_ev": 5.405, "bulk_modulus_gpa": 137.46, "shear_modulus_gpa": 61.997, "electronic_dielectric_constant": 4.225, "hse06_gap_between_levels_at_gamma_ev": 5.261, "failures": [], "structure_from_the_learned_potential": {"cubic_cell_side_angstrom": 10.848, "positions_angstrom": {"Hf": [[0.914, 9.475, 4.832], [8.986, 9.602, 2.983], [1.028, 6.978, 2.923], [10.792, 2.867, 0.531], [4.24, 5.255, 1.31], [9.333, 5.086, 3.293], [1.716, 6.499, 6.622], [3.724, 2.987, 6.632], [8.374, 2.314, 8.407], [7.283, 4.776, 6.173], [4.077, 6.42, 4.63], [0.187, 3.166, 6.469], [6.256, 0.93, 1.018], [4.189, 10.198, 3.216], [3.049, 1.991, 1.17], [9.188, 7.538, 0.459], [4.44, 10.661, 9.113], [4.14, 9.357, 6.333], [2.023, 3.844, 3.738], [6.659, 6.974, 3.281], [5.211, 3.167, 9.419], [7.709, 10.027, 8.684]], "La": [[0.744, 0.271, 8.313], [9.795, 5.659, 8.648]], "O": [[8.287, 6.247, 4.562], [5.615, 9.738, 7.714], [3.019, 10.176, 7.749], [9.361, 3.59, 1.903], [7.727, 8.387, 9.967], [9.199, 3.281, 10.053], [8.258, 9.346, 6.88], [8.952, 0.305, 4.433], [5.316, 10.407, 4.978], [7.775, 0.242, 2.111], [4.823, 1.239, 2.53], [1.671, 8.319, 1.563], [0.572, 2.761, 4.612], [7.61, 8.818, 4.393], [1.362, 9.87, 10.211], [4.662, 8.122, 3.704], [5.555, 3.672, 5.696], [5.388, 6.961, 1.381], [0.407, 5.253, 3.987], [10.201, 6.453, 1.908], [3.45, 3.65, 10.636], [0.225, 9.85, 6.543], [6.866, 2.744, 2.047], [5.959, 6.337, 5.323], [9.102, 3.95, 7.053], [0.663, 4.374, 10.174], [10.66, 7.066, 6.714], [2.786, 4.968, 5.527], [1.893, 2.272, 7.149], [7.321, 0.908, 7.354], [8.374, 3.673, 4.456], [1.406, 3.191, 1.932], [3.48, 2.562, 4.631], [10.226, 8.156, 4.101], [1.009, 4.777, 7.504], [2.601, 0.161, 2.04], [1.369, 1.506, 10.812], [2.845, 10.055, 4.82], [8.427, 5.813, 10.515], [6.883, 2.264, 10.288], [10.089, 1.74, 7.399], [2.126, 6.861, 8.57], [10.801, 7.424, 10.107], [9.909, 9.314, 1.16], [9.07, 0.408, 9.304], [2.736, 5.811, 2.886], [7.632, 5.51, 2.189], [4.555, 1.724, 8.029], [8.037, 6.412, 7.158], [4.417, 1.293, 10.648], [3.823, 3.495, 2.333], [5.759, 4.604, 0.043], [4.11, 8.866, 10.144], [6.784, 3.752, 8.104], [1.817, 7.564, 4.733], [7.69, 8.196, 1.877], [3.651, 7.443, 6.424], [6.29, 10.505, 10.136], [10.129, 1.227, 1.571], [5.423, 9.856, 1.631], [6.813, 1.628, 4.398], [3.937, 4.329, 8.143], [2.906, 6.186, 0.098], [0.213, 10.355, 3.231], [5.256, 5.218, 3.261]], "Zr": [[8.926, 7.734, 5.875], [0.694, 10.586, 1.234], [7.253, 10.8, 5.536], [8.539, 1.937, 3.186], [5.389, 2.996, 3.741], [5.94, 8.505, 0.283], [1.967, 8.0, 10.373], [2.35, 4.915, 9.392], [7.692, 4.149, 0.526]]}}, "structure_relaxed_by_dft": {"cubic_cell_side_angstrom": 10.822, "positions_angstrom": {"Hf": [[0.914, 9.445, 4.822], [8.961, 9.583, 2.977], [1.02, 6.953, 2.922], [10.756, 2.863, 0.533], [4.226, 5.243, 1.307], [9.302, 5.081, 3.292], [1.71, 6.47, 6.606], [3.727, 2.982, 6.599], [8.354, 2.315, 8.382], [7.265, 4.772, 6.162], [4.05, 6.402, 4.617], [0.176, 3.156, 6.43], [6.242, 0.928, 1.015], [4.177, 10.185, 3.206], [3.034, 1.988, 1.153], [9.162, 7.522, 0.466], [4.437, 10.641, 9.08], [4.141, 9.32, 6.309], [2.019, 3.819, 3.724], [6.634, 6.958, 3.286], [5.198, 3.167, 9.392], [7.697, 10.012, 8.673]], "La": [[0.757, 0.288, 8.291], [9.773, 5.64, 8.63]], "O": [[8.265, 6.25, 4.551], [5.618, 9.711, 7.683], [3.02, 10.154, 7.718], [9.345, 3.591, 1.902], [7.716, 8.372, 9.952], [9.174, 3.284, 10.023], [8.255, 9.33, 6.877], [8.944, 0.301, 4.432], [5.296, 10.398, 4.969], [7.763, 0.24, 2.102], [4.813, 1.24, 2.523], [1.665, 8.299, 1.567], [0.543, 2.73, 4.566], [7.58, 8.814, 4.394], [1.358, 9.852, 10.18], [4.654, 8.104, 3.7], [5.542, 3.66, 5.68], [5.37, 6.944, 1.387], [0.405, 5.233, 4.002], [10.173, 6.426, 1.911], [3.436, 3.628, 10.603], [0.225, 9.81, 6.539], [6.853, 2.737, 2.032], [5.939, 6.326, 5.316], [9.084, 3.946, 7.02], [0.661, 4.374, 10.168], [10.636, 7.038, 6.704], [2.781, 4.93, 5.507], [1.885, 2.274, 7.109], [7.296, 0.911, 7.352], [8.321, 3.672, 4.454], [1.408, 3.199, 1.91], [3.47, 2.539, 4.609], [10.211, 8.127, 4.088], [1.008, 4.751, 7.492], [2.594, 0.161, 2.036], [1.351, 1.5, 10.781], [2.841, 10.012, 4.807], [8.398, 5.808, 10.49], [6.866, 2.258, 10.252], [10.059, 1.733, 7.362], [2.115, 6.846, 8.548], [10.763, 7.411, 10.08], [9.878, 9.3, 1.156], [9.059, 0.422, 9.293], [2.727, 5.785, 2.878], [7.606, 5.495, 2.187], [4.549, 1.718, 8.007], [8.012, 6.407, 7.147], [4.41, 1.288, 10.62], [3.818, 3.48, 2.323], [5.738, 4.594, 0.041], [4.096, 8.848, 10.119], [6.774, 3.757, 8.081], [1.828, 7.53, 4.723], [7.68, 8.172, 1.892], [3.638, 7.41, 6.417], [6.274, 10.482, 10.108], [10.105, 1.234, 1.605], [5.413, 9.834, 1.628], [6.799, 1.605, 4.374], [3.936, 4.323, 8.117], [2.904, 6.17, 0.092], [0.212, 10.323, 3.226], [5.236, 5.206, 3.258]], "Zr": [[8.909, 7.722, 5.874], [0.69, 10.56, 1.236], [7.23, 10.768, 5.531], [8.538, 1.926, 3.184], [5.394, 2.992, 3.72], [5.92, 8.479, 0.276], [1.966, 7.982, 10.343], [2.345, 4.898, 9.361], [7.67, 4.144, 0.524]]}}, "run_times": ["melt and quench on the learned potential PET-MAD-S 1.6 (with VASP's single points, to correct its pressure), 6 runs (98 to 100 atoms): 7,912 to 17,747 s each on 4 vCPUs (AMD EPYC).", "r²SCAN+rVV10 relaxation in VASP, 6 runs (98 to 100 atoms): 315 to 3,295 s each on 16 vCPUs (AMD EPYC, Intel Xeon).", "r²SCAN response to a field in VASP, 4 runs (98 to 100 atoms): 1,465 to 4,091 s each on 16 vCPUs (AMD EPYC, Intel Xeon).", "r²SCAN+rVV10 force constants in VASP, 4 runs (98 to 100 atoms): 646 to 1,693 s each on 16 vCPUs (AMD EPYC).", "r²SCAN+rVV10 elastic constants in VASP, 6 runs (98 to 100 atoms): 1,091 to 2,172 s each on 16 vCPUs (AMD EPYC).", "HSE06 levels in VASP, 4 runs (98 to 100 atoms): 316 to 483 s each on 16 vCPUs (AMD EPYC, Intel Xeon).", "r²SCAN optical spectrum in VASP, 4 runs (98 to 100 atoms): 586 to 1,483 s each on 16 vCPUs (AMD EPYC, Intel Xeon)."]}